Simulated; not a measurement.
{"formula": "Al2SnBr8", "space_group": "C2/m", "property": "band gap", "method": {"name": "HSE06, without phonons or spin–orbit coupling, but for the values that name the coupling", "program": "dft", "known_error": "In our tests on 31 oxides and halides of Zn, Cd, Ga, In, Ge, Sn or Sb, HSE06's gap was nearly always narrower than the measured one, by 0.55 eV on average."}, "notes": ["HSE06's band edges were sought on its k-mesh, at points where the ground state's bands lie at or near their edges, and where its own levels pointed to a narrower gap. So a place that symmetry doesn't fix is usually taken from those bands, and is only rough.", "The change that spin–orbit coupling makes to the gap is from HSE06 made self-consistent with it.", "Coordinates of k are in the reciprocal axes of the conventional cell.", "The remaining notes are on the crystal's structure and ground state.", "The crystal lies 18 meV per atom above another structure of this formula, one built by analogy with a form of CdAl₂Br₈, in space group Pc."], "structure": {"cell": {"a": 13.936, "b": 8.057, "c": 6.627, "beta": 96.81}, "sites": [["Al", "4i", 0.1855, 0, 0.6359], ["Sn", "2a", 0, 0, 0], ["Br", "4i", 0.1828, 0, 0.2837], ["Br", "4i", 0.3426, 0, 0.7714], ["Br", "8j", 0.0993, 0.2287, 0.7358]], "relaxed_in": "r²SCAN+rVV10", "starting_structure": "a calculated one, made by putting other elements into a structure from the Materials Project or the Crystallography Open Database and relaxing it with the learned potential PET-OMat"}, "values": {"band_gap_eV": 3.87, "gap_type": "indirect", "valence_top_at": "near k = (0.82, 0.02, −0.22)", "conduction_bottom_at": "zone-boundary point k = (0, 0, 0.5)", "least_direct_gap_eV": 4.2, "least_direct_gap_at": "zone-boundary point k = (0.5, 0.5, −0.5)", "band_gap_with_spin_orbit_eV": 3.77, "least_direct_gap_with_spin_orbit_eV": 4.08}, "ground_state": {"method": "r²SCAN+rVV10", "program": "dft", "energy_above_hull_meV_per_atom": 18, "band_gap_eV": 3.32, "band_gap_with_spin_orbit_eV": 3.22, "magnetic_order": "none"}, "run_times": {"this_property": ["HSE06 single point with band energies, 2 runs (11 atoms): 8 s (18 k-points, bands at 5 k-points) and 10 s (12 k-points, bands at 3 k-points) on 16 vCPUs.", "HSE06+SOC single point with band energies (11 atoms, 12 k-points, bands at 3 k-points): 1.8 min on 16 vCPUs (Intel Xeon).", "Together these used 33 vCPU-minutes."]}}